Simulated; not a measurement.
{"formula": "Nd3Ni13B2", "space_group": "P6/mmm", "property": "relaxed structure and ground state", "method": {"name": "PBE0", "program": "our DFT code", "in_general": "The crystal is relaxed with density functional theory in our DFT code, a plane-wave PAW code, using PBE0, a hybrid functional with a quarter of exact exchange, with spin. DFT starts from a learned potential's guess (PET-MAD or PET-OMat) where that lies near the starting structure, and from the starting structure too where the guess goes far. A few collinear magnetic orders are tried wherever a moment survives, and the relaxation keeps the starting symmetry unless such an order lowers it. All this is at 0 K, for perfectly ordered crystals, without zero-point energy, spin–orbit coupling, a Hubbard U or long-range dispersion forces. Here r²SCAN relaxes each crystal first and searches its magnetic orders. PBE0 then relaxes it again on a coarser k-mesh, and its energy is corrected to the usual mesh by the change that r²SCAN shows between the two. In HSE06, where we tested it, that leaves an error of about 2 meV per atom in an insulator, and up to 20 in a metal. Where both functionals give a crystal no moments and a gap of over 0.15 eV, and r²SCAN shows that the coarser mesh displaces its structure, that is corrected in the same way.", "caveats": ["Elemental Ni's magnetic order and energy are in doubt, since its d orbitals have several states. In our tests in HSE06, a ferromagnet of lower symmetry lay 0.05 eV per atom below the cubic one that was compared.", "In a magnetic alloy or element, PBE0 has several states of the d orbitals, and one of lower symmetry may lie below this one. In our tests in HSE06 one did in four of eight such metals, by 0.04 to 0.21 eV per atom. Opposed spins can themselves lower the symmetry and reach such a state, so the difference between the two orders may be off by as much.", "Holding 4f in the core can leave false steps in formation energy against La and Lu, which keep it in the valence. We haven't measured them in PBE0. A frozen 4f shell overstates the lanthanides' contraction. In our r²SCAN tests against measured cells, insulators' volumes were typically 2% too large with Pr or Nd and 1 to 2% too small with Dy to Tm, against 0.5% too large with Y, La or Lu.", "Our PAW files hold the 4f electrons of Nd in the core, as those of a trivalent ion, so its 4f moments and levels are left out unless a method treats that shell by name."]}, "notes": ["Nd is calculated as trivalent, with its 4f electrons held in the core, so their moment and levels are left out. Its PAW file is pslibrary's, regenerated by Quantum ESPRESSO 7.5's atomic code with an added f projector that was set by agreement with VASP.", "Holding 4f in the core can leave false steps in formation energy against La and Lu, which keep it in the valence. We haven't measured them in PBE0. A frozen 4f shell overstates the lanthanides' contraction. In our r²SCAN tests against measured cells, insulators' volumes were typically 2% too large with Pr or Nd and 1 to 2% too small with Dy to Tm, against 0.5% too large with Y, La or Lu.", "In a magnetic alloy or element, PBE0 has several states of the d orbitals, and one of lower symmetry may lie below this one. In our tests in HSE06 one did in four of eight such metals, by 0.04 to 0.21 eV per atom. Opposed spins can themselves lower the symmetry and reach such a state, so the difference between the two orders may be off by as much.", "PBE0 began from r²SCAN's result, and ran on a coarser k-mesh. Its energy is corrected to the usual mesh by the change that r²SCAN shows between the two, which in a metal leaves it uncertain by 5 to 20 meV per atom.", "Elemental Ni's magnetic order and energy are in doubt, since its d orbitals have several states. In our tests in HSE06, a ferromagnet of lower symmetry lay 0.05 eV per atom below the cubic one that was compared."], "structure": {"cell": {"a": 4.998, "c": 11.004}, "sites": [["Nd", "1a", 0, 0, 0], ["Nd", "2e", 0, 0, 0.3263], ["Ni", "3g", 0.5, 0, 0.5], ["Ni", "4h", "1/3", "2/3", 0.3141], ["Ni", "6i", 0.5, 0, 0.1288], ["B", "2c", "1/3", "2/3", 0]], "relaxed_in": "PBE0", "starting_structure": "a measured one from the Crystallography Open Database", "before_relaxation": {"space_group": "P6/mmm", "cell": {"a": 5.005, "c": 10.904}, "sites": [["Nd", "1a", 0, 0, 0], ["Nd", "2e", 0, 0, 0.328], ["Ni", "3g", 0.5, 0, 0.5], ["Ni", "4h", "1/3", "2/3", 0.323], ["Ni", "6i", 0.5, 0, 0.134], ["B", "2c", "1/3", "2/3", 0]]}}, "values": {"volume_Å3_per_atom": 13.22, "density_g_per_cm3": 8.49, "formation_energy_eV_per_atom": -0.349, "band_gap_eV": 0.0, "magnetic_order_without_4f_moments": "ferrimagnetic", "net_spin_moment_without_4f_moments_μB_per_formula_unit": 0.15, "largest_atomic_spin_moment_without_4f_moments_μB": 0.8}, "measured": ["Measured at an unlisted temperature: a = 5.005 Å and c = 10.904 Å (Dopovidi Akademii Nauk Ukrains'koi RSR, Seriya A: Fiziko-Matematichni Ta Tekhnichni Nauki 43, 87, 1981; COD 1510785). The relaxed volume is 0.6% larger. In the measured cell, the relaxed fractional coordinates put every atom within 0.10 Å of its measured place."], "notes_on_the_results": {"notes": ["Relaxed Nd₃Ni₁₃B₂: space group P6/mmm, 18 atoms in the primitive cell, 13.22 Å³ per atom, 8.49 g/cm³", "Neighbours: Nd1 has 12 Ni at 2.87 Å, 6 B at 2.89 Å and 2 Nd at 3.59 Å. Nd2 has 18 Ni (6 at 2.89, 6 at 3.15 and 6 at 3.31 Å) and 2 Nd at 3.59 and 3.82 Å. Ni1 has 8 Ni at 2.50 Å and 4 Nd at 3.15 Å [icosahedron]. Ni2 has 9 Ni (6 at 2.50 and 3 at 2.89 Å) and 3 Nd at 2.89 Å. Ni3 has 2 B at 2.02 Å (91° apart), 6 Ni at 2.50 Å and 4 Nd (2 at 2.87 and 2 at 3.31 Å) [1 more Ni at 2.83 Å]. B has 6 Ni at 2.02 Å and 3 Nd at 2.89 Å [BNi₆Nd₃ tricapped trigonal prism].", "Formation energy: −0.349 eV per atom, from double hcp Nd (space group P6_3/mmc), fcc Ni (space group Fm-3m, antiferromagnetic in the lowest state that our search found in PBE0, unlike the real metal) and α-rhombohedral B (space group R-3m).", "Magnetism: undecided, since PBE0 can't rank its best parallel and opposed orders. The results here are for the one that is ferrimagnetic, with a net moment of 0.15 μB per formula unit (μ₀M = 0.007 T). Spins are parallel out to 10.89 Å, and opposed in all of the Ni1–Ni1 pairs at 11.00 Å and in all at 11.28 Å. That leaves out the Ni atoms with smaller moments. The moments within atomic spheres, whose radii are about 0.4 of each atom's shortest bond and so grow with it, are Nd2 ±0.10, Ni1 ±0.80, Ni2 ±0.21, Ni3 ±0.29 μB. Nd's 4f moment is left out, since its 4f electrons are held in the core. r²SCAN searched the magnetic orders from 22 collinear starts, and its best with opposed spins was then relaxed in PBE0, as were parallel spins. In PBE0 it lies 14.4 meV per magnetic atom below them, give or take 120 on these k-meshes, which is too little to rank them. The order that can't be ranked against this one has a net moment. In r²SCAN itself, the best order with opposed spins lies 2.6 meV per magnetic atom below parallel spins.", "r²SCAN had relaxed the crystal to 13.00 Å³ per atom.", "Band gap (PBE0): none, so it is a metal."]}, "run_times": {"this_calculation": ["The learned potential PET-OMat, first guess at the structure, which DFT may not use (18 atoms): 7 s on 4 vCPUs (AMD EPYC).", "Our DFT code, r²SCAN single point, 12 runs: from 9 s (18 atoms, 196 k-points, light settings) to 43 s (18 atoms, 196 k-points, spin-polarised, light settings) on 4 vCPUs, summing to 4.5 min.", "Our DFT code, r²SCAN single point, 12 runs (spin-polarised): from 10 s (18 atoms, 196 k-points, light settings) to 2.6 min (36 atoms, 300 k-points) on 16 vCPUs, summing to 7.2 min.", "Our DFT code, r²SCAN relaxation (18 atoms, 256 k-points, spin-polarised, 4 steps): 13 s on 16 vCPUs (AMD EPYC).", "Our DFT code, r²SCAN single point, 11 runs (spin-polarised, light settings): from 25 s (36 atoms, 98 k-points) to 10 min (18 atoms, 196 k-points) on 16 vCPUs, summing to 23 min.", "Our DFT code, PBE0 single point, 4 runs (spin-polarised): from 2.7 min (18 atoms, 50 k-points) to 23 min (36 atoms, 25 k-points) on 32 vCPUs (AMD EPYC), summing to 44 min.", "Our DFT code, PBE0 relaxation, 2 runs (spin-polarised): 14 min (18 atoms, 50 k-points, 6 steps) and 38 min (36 atoms, 25 k-points, 7 steps) on 32 vCPUs.", "Together these used 60 vCPU-hours."]}}